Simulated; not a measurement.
{"formula": "VO2", "space_group": "P-1", "property": "electronic permittivity and Born charges", "method": {"name": "HSE06 perturbation theory, with the ions held, on the structure from r²SCAN+U (U = 1 eV on V), in its magnetic order", "program": "dft", "known_error": "In our tests of HSE06 on 15 magnetic insulators, beside four in which it gave no value or didn't finish, the electronic permittivity was typically 6% from the measured one, and no crystal's mean error was much over 10%, except in two compounds of Eu, whose values were 20 and 51% too high."}, "notes": ["The indices and the reflectance, at normal incidence, hold well below the gap and above the vibrations, and the polarisability is by Clausius and Mossotti's relation. A single permittivity is a mean over directions, and the single index and the reflectance follow from the mean electronic permittivity. The principal indices are listed lowest first, and the birefringence is their spread.", "Tensors have x along a and y in the plane of a and b, and a Born tensor is that of the atom at its site's listed position, with a row for each direction of the field. An element's sites are numbered in the structure's order.", "The structure's stability wasn't tested in HSE06.", "The remaining notes are on the crystal's structure and ground state.", "In our tests on oxides, the gap in r²SCAN with a U missed measured ones by 0.5 eV on average, and was about as often too wide as too narrow.", "r²SCAN+U can choose the wrong magnetic order, or give one to a crystal that really has none."], "caution": "Some of these results are doubtful; see the notes after them.", "values": {"electronic_permittivity": 5.0, "refractive_index": 2.24, "principal_refractive_indices": [2.093, 2.217, 2.39], "birefringence": 0.297, "reflectance_below_the_gap": 0.146, "electronic_polarisability_Å3_per_formula_unit": 4.81, "electronic_permittivity_tensor": [[4.94, -0.12, -0.18], [-0.12, 4.41, 0.09], [-0.18, 0.09, 5.66]], "born_charges_e": [{"site": "V1", "mean": 4.11, "tensor": [[3.94, 0.34, -0.26], [0.23, 3.39, 0.59], [-0.06, -0.3, 5.0]]}, {"site": "V2", "mean": 4.51, "tensor": [[4.76, -0.4, -0.23], [-0.44, 3.71, -0.29], [-0.05, 0.45, 5.06]]}, {"site": "O1", "mean": -2.35, "tensor": [[-2.24, 0.67, -1.28], [0.96, -2.5, 0.6], [-1.39, 0.55, -2.31]]}, {"site": "O2", "mean": -1.69, "tensor": [[-1.91, -1.31, -0.2], [-1.25, -2.21, -0.19], [-0.44, -0.25, -0.94]]}, {"site": "O3", "mean": -2.42, "tensor": [[-3.67, 0.78, 1.6], [0.59, -1.36, -0.29], [1.61, 0.17, -2.24]]}, {"site": "O4", "mean": -2.16, "tensor": [[-0.88, -0.08, 0.38], [-0.07, -1.03, -0.42], [0.34, -0.62, -4.57]]}]}, "measured": ["Measured on VO2 (P21/c): electronic permittivity 9.7.", "Measured on VO2 (P21/c): electronic permittivity 12 (295 K, infrared micro-transmission).", "Measured on VO2 (P21/c): refractive index 2.51 (at 630 nm)."], "structure": {"cell": {"a": 4.871, "b": 5.202, "c": 5.893, "alpha": 90.4, "beta": 72.68, "gamma": 81.96}, "sites": [["V", "2i", 0.0187, 0.2447, 0.3624], ["V", "2i", 0.36, 0.1929, 0.7783], ["O", "2i", 0.2098, 0.3853, 0.5842], ["O", "2i", 0.2324, 0.9114, 0.7907], ["O", "2i", 0.2593, 0.8814, 0.3419], ["O", "2i", 0.2585, 0.3275, 0.0594]], "relaxed_in": "r²SCAN+U (U = 1 eV on V)", "starting_structure": "a calculated one from the Alexandria database"}, "ground_state": {"method": "r²SCAN+U", "program": "dft", "energy_above_hull_meV_per_atom": 30, "magnetic_order": "antiferromagnetic"}, "notes_on_the_results": {"notes": ["Where the gap without exact exchange is narrow or closed, as it is here, HSE06's electronic permittivity can be far off.", "The remaining notes are on the crystal's structure and ground state.", "The crystal lies 30 meV per atom above another structure of this formula, one from our own calculations in space group P2_1/c.", "Another structure of this formula, a measured one (COD 3000344) in space group P2_1/c, lies 21 meV per atom below the crystal."]}, "run_times": {"this_property": ["HSE06 single point (24 atoms, 32 k-points, spin-polarised): 23 min on 16 vCPUs (Intel Xeon).", "HSE06 DFPT permittivity and Born charges with their ground state (24 atoms, 32 k-points, further k-points of its own for the field's response, spin-polarised): 6.7 min on 32 vCPUs (AMD EPYC).", "Together these used 9.7 vCPU-hours."]}}